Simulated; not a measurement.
{"formula": "Ag3Ni3PtO8", "space_group": "C2/m", "property": "electric field gradients and quadrupole couplings", "method": {"name": "r²SCAN+U (U = 2.4 eV on Ni)", "program": "our DFT code", "known_error": "In our tests on 74 crystals, none a known magnet or with a U, 83 quadrupole couplings lay typically 10% from the measured ones, but small ones can be far off, and in four salts with nearly degenerate d orbitals Fe's Mössbauer splittings were mostly 1.6 to 3 times too large."}, "notes": ["The gradients are for atoms at rest. Vzz is the tensor's principal value of largest size. A coupling is the size of eQVzz/h, for the isotope's tabulated quadrupole moment Q (Stone, IAEA, INDC(NDS)-0833, 2021). A site's number counts its element's sites in the structure's order.", "Spin–orbit coupling is left out, which can move the gradients at and beside Pt. In our tests it moved some heavy elements' by next to nothing, and Bi's in Bi₂Se₃ by over half.", "The gradients are those of the magnetic state, whose order, uneven filling of the orbitals or slight distortion can give a site a gradient or an asymmetry that the structure's symmetry forbids. Where it makes a site's atoms differ, the largest is given. An NQR line leaves out the hyperfine field of that order, which would split it.", "The remaining notes are on the crystal's structure and ground state.", "r²SCAN+U can choose the wrong magnetic order, or give one to a crystal that really has none."], "caution": "Some of these results are doubtful; see the notes after them.", "structure": {"cell": {"a": 10.403, "b": 5.886, "c": 7.26, "beta": 122.01}, "sites": [["Ag", "2a", 0, 0, 0], ["Ag", "4e", 0.25, 0.25, 0], ["Ni", "2c", 0, 0, 0.5], ["Ni", "4f", 0.25, 0.25, 0.5], ["Pt", "2d", 0, 0.5, 0.5], ["O", "4i", 0.1113, 0, 0.3429], ["O", "4i", 0.3882, 0, 0.6524], ["O", "8j", 0.1429, 0.2487, 0.67]], "relaxed_in": "r²SCAN+U (U = 2.4 eV on Ni)", "starting_structure": "a calculated one from the Alexandria database"}, "values": {"sites": {"Ag1": {"Vzz_1e21_V_per_m2": -15.5, "asymmetry": 0.02}, "Ag2": {"Vzz_1e21_V_per_m2": -18.4, "asymmetry": 0.08}, "Ni1": {"Vzz_1e21_V_per_m2": 2.88, "asymmetry": 0.21, "isotope": "61Ni", "quadrupole_coupling_size_MHz": 11.3, "highest_NQR_line_MHz": 5.68}, "Ni2": {"Vzz_1e21_V_per_m2": -3.23, "asymmetry": 0.5, "isotope": "61Ni", "quadrupole_coupling_size_MHz": 12.6, "highest_NQR_line_MHz": 6.59}, "Pt": {"Vzz_1e21_V_per_m2": null}, "O1": {"Vzz_1e21_V_per_m2": 1.57, "asymmetry": 0.68, "Vzz_axis": "at 53° to its shortest bond (to Ni)", "isotope": "17O", "quadrupole_coupling_size_MHz": 0.973, "highest_NQR_line_MHz": 0.272}, "O2": {"Vzz_1e21_V_per_m2": 4.67, "asymmetry": 0.7, "Vzz_axis": "at 69° to its shortest bond (to Ni)", "isotope": "17O", "quadrupole_coupling_size_MHz": 2.89, "highest_NQR_line_MHz": 0.804}, "O3": {"Vzz_1e21_V_per_m2": 6.68, "asymmetry": 0.74, "Vzz_axis": "at 86° to its shortest bond (to Ni)", "isotope": "17O", "quadrupole_coupling_size_MHz": 4.14, "highest_NQR_line_MHz": 1.14}}}, "ground_state": {"method": "r²SCAN+U", "program": "our DFT code", "energy_above_hull_meV_per_atom": 44, "magnetic_order": "ferromagnetic"}, "notes_on_the_results": {"notes": ["In 10²¹ V/m², Vzz comes out as +5.66 (asymmetry 0.84) at Pt. That isn't given as a value, since it's what is left of large parts that cancel, on which our codes have disagreed.", "At O1, a coarser mesh of k-points changes the gradient by 5%.", "By Löwdin's projections, O1's p orbital along the axis of Vzz holds 1.65 electrons, and the two across it 1.69 each on average; O2's p orbital along the axis of Vzz holds 1.56 electrons, and the two across it 1.68 each on average; O3's p orbital along the axis of Vzz holds 1.57 electrons, and the two across it 1.74 each on average. These counts move charge from anions to cations, so they compare only between sites with like neighbours, and to about 0.03 electron. In our tests an imbalance of under 0.2 electron followed the gradient poorly.", "The gradient at Ni1 and Ni2 is less sure than the known error says. In our repeats of gradients over 0.3 × 10²¹ V/m² that passed our other checks, our DFT code's and VASP's sizes differed by over a quarter at 17 of 48 sites of Ni and 12 of 44 of Ir, against 4% of all others.", "At Ag1, Ag2, Ni1 and Ni2, a coarser mesh of k-points may change the gradient by up to a quarter, or by 0.04 × 10²¹ V/m² where it is small.", "Where the asymmetry is near 1, Vzz's sign and axis say little.", "The remaining notes are on the crystal's structure and ground state.", "The electrons with a U may settle in several states, and this is the lowest that a search found in this cell.", "The crystal comes out as a metal with its U, which suits insulators: a U favours moments, and an order of charges or orbitals that would open a gap can be missed."]}, "run_times": {"this_property": ["Our DFT code, r²SCAN+U single point with electric field gradients, 2 runs (15 atoms, spin-polarised): 93 s (480 k-points) and 2.7 min (1,089 k-points) on 16 vCPUs.", "Our DFT code, r²SCAN+U single point (15 atoms, 576 k-points, spin-polarised): 2.0 min on 16 vCPUs (AMD EPYC).", "Together these used 1.7 vCPU-hours."]}}